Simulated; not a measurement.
{"formula": "SrRu3O12", "space_group": "R3c", "property": "surface energy and work function", "of": {"face": "(0 0 0 1)", "terminations": ["3 O, with 3 O at 1.02 Å and 3 Ru at 1.29 Å beneath it as cut", "Sr, with 3 O at 0.26 Å beneath it as cut"]}, "method": {"name": "r²SCAN on a slab", "program": "dft", "known_error": "In our r²SCAN tests on four faces of Fe and Ni, work functions were 0.25 to 1.0 eV too low, and Fe's mean surface energy matched measurement; other magnets' are untested."}, "notes": ["The slab was started in the crystal's magnetic order, and no other was tried at the face.", "The surface stress is rough: in our test on one face of a metal, it went from 0.8 to 1.9 N/m with the mesh and the thickness.", "The cut breaks 4.5 Sr–O (2.52 Å) bonds per nm², for the two new faces together.", "The slab's two sides differ, so its energy and stress are their means, and any pair of numbers is in the order of the terminations.", "The slab is bare and stoichiometric. A learned potential (PET-OMat) chose its cut and starting positions, from which r²SCAN relaxed it, with its middle held. A reconstruction may have been missed, and no other thickness was tried.", "The remaining notes are on the crystal's structure and ground state.", "Without a U, r²SCAN can turn an insulating oxide or halide with moments into a metal.", "r²SCAN can give a metal moments that are too large, or that the real one lacks, and can choose the wrong order."], "caution": "Some of these results are doubtful; see the notes after them.", "structure": {"cell": {"a": 8.785, "c": 28.5}, "sites": [["Sr", "6a", 0, 0, 0], ["Ru", "18b", 0.0139, 0.3632, 0.2738], ["O", "18b", 0.0176, 0.4733, 0.3241], ["O", "18b", 0.0773, 0.2325, 0.5619], ["O", "18b", 0.0867, 0.5354, 0.9501], ["O", "18b", 0.0962, 0.5402, 0.5977]], "relaxed_in": "r²SCAN", "starting_structure": "a calculated one from the Alexandria database", "slab": {"atoms": 64, "thickness_A": 19.0, "surface_cell": {"a": 8.79, "b": 8.79, "gamma": 120.0}}}, "values": {"mean_surface_energy_J_per_m2": 0.16, "work_function_eV": [6.12, 5.01], "mean_tensile_surface_stress_averaged_over_directions_N_per_m": -0.1, "outer_atoms_move_out_from_slab_middle_A": [{"O": -0.65}, {"Sr": -0.47}]}, "ground_state": {"method": "r²SCAN", "program": "dft", "energy_above_hull_meV_per_atom": 127, "magnetic_order": "ferromagnetic", "kind_of_order_is_decided_in_this_method": false}, "notes_on_the_results": {"notes": ["Relaxing moves O atoms by up to 1.4 Å, so the values are of a face that has rearranged, and may no longer end as it was cut.", "The atoms of so soft a crystal can stay where the learned potential left them, with forces under the limit, so the outer atoms' moves are unsure.", "The remaining notes are on the crystal's structure and ground state.", "The magnetic order is undecided, since the lowest states are too close to rank with confidence.", "The ground state's Fermi level lies about 0.2 eV above a gap of about 2.5 eV, with 4 electrons between them for every 32 atoms."]}, "run_times": {"this_property": ["The learned potential PET-OMat, first guess at the structure, which DFT may not use (32 atoms): 11 s on 4 vCPUs (AMD EPYC).", "The learned potential PET-OMat, screening and relaxations of candidate slabs, 4 runs: from 2.9 min (at most 96 atoms, 1 face) to 7.7 min (at most 172 atoms, 4 faces) on 16 vCPUs (AMD EPYC), summing to 22 min.", "r²SCAN relaxation in a fixed cell, 4 runs (64 atoms, spin-polarised, cell with vacuum): from 4.6 min (25 k-points, 15 steps) to 14 min (20 k-points, 12 steps) on 16 vCPUs (AMD EPYC), summing to 43 min.", "r²SCAN single point, 7 runs (spin-polarised): from 90 s (32 atoms, 7×7×7 k-mesh) to 9.4 min (64 atoms, 42 k-points, cell with vacuum) on 16 vCPUs (AMD EPYC), summing to 39 min.", "Together these used 27 vCPU-hours.", "These runs were for 4 cuts of its faces together."]}}